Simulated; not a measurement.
{"formula": "Na6ZnBr6Cl2", "space_group": "Fm-3m", "property": "refractive index and optical absorption", "method": {"name": "r²SCAN+rVV10 by independent particles, moved to HSE06's gap, without excitons, local fields, phonons or spin–orbit coupling", "program": "dft", "known_error": "In our tests on 54 crystals with direct gaps over 1.2 eV, it missed the refractive index measured below the gap by 3% on average, while Abbe numbers were about a quarter too high, and absorption near the edge was often only half the measured."}, "notes": ["The onsets rest on HSE06's gap, which is too narrow in such halides, and leave out excitons, which lower a real edge and so take back part of that error. In our tests on five, that gap lay from 1.5 eV under the measured edge of absorption to 0.3 above it.", "The remaining notes are on the crystal's structure and ground state.", "The gap of a halide in r²SCAN+rVV10 is typically 25 to 35% too narrow, by our tests."], "caution": "Some of these results are doubtful; see the notes after them.", "structure": {"cell": {"a": 11.497}, "sites": [["Na", "24d", 0, 0.25, 0.25], ["Zn", "4a", 0, 0, 0], ["Br", "24e", 0.2305, 0, 0], ["Cl", "8c", 0.25, 0.25, 0.25]], "relaxed_in": "r²SCAN+rVV10", "starting_structure": "a calculated one, made by putting other elements into a structure from the Materials Project or the Crystallography Open Database and relaxing it with the learned potential PET-OMat"}, "values": {"refractive_index_at_long_wavelengths": 1.71, "electronic_permittivity": 2.92, "refractive_index_at_589_nm": 1.74, "abbe_number": 36, "onset_of_direct_absorption_at_1_per_μm_eV": 4.95, "onset_above_band_gap_eV": 0.19, "onset_of_direct_absorption_at_10_per_μm_eV": 5.71, "direct_absorption_at_589_nm_per_μm": 0, "efficiency_of_an_ideal_solar_cell_0.5_μm_thick_by_direct_absorption_percent": 0.0}, "ground_state": {"method": "r²SCAN+rVV10", "program": "dft", "energy_above_hull_meV_per_atom": 25, "magnetic_order": "none"}, "notes_on_the_results": {"notes": ["Every transition is moved up by 0.75 eV, which makes the least direct gap 4.75 eV, as in HSE06. That is also its band gap.", "The transition across r²SCAN+rVV10's least direct gap, at Γ, is forbidden or nearly so: its Kane energy 2|p|²/m is under 0.01 eV. The first transition at that point whose mean Kane energy is 1 eV or more lies 0.18 eV higher.", "Up to 12 eV, the mean ε₂, smoothed by 0.1 eV, has peaks of 1.0 at 6.0 eV, 4.3 at 7.8 eV, 5.1 at 9.5 eV and 4.6 at 11.5 eV.", "Spin–orbit coupling, which is left out, narrows the band gap by 0.06 eV, and may move the onsets by as much."]}, "run_times": {"this_property": ["HSE06 single point with band energies (15 atoms, 16 k-points, bands at 2 k-points): 14 s on 16 vCPUs (Intel Xeon).", "r²SCAN+rVV10 single point with independent-particle optics (15 atoms, 4×4×4 k-mesh, 131 bands, k·p interpolation between the k-points): 45 s on 4 vCPUs (Intel Xeon).", "r²SCAN+rVV10 single point with independent-particle optics (15 atoms, 4×4×4 k-mesh, 1 k-point for the optics, 35 empty bands): 34 s on 4 vCPUs (Intel Xeon).", "Together these used 9.0 vCPU-minutes."]}}